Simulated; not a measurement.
{"subject": "A step of wet etching: the Si–O bond of Si(OH)₂F–OSiH₃, attacked in water by water, helped by acetic acid, with 3 further water molecules", "context": "The cluster is a free molecule that stands for one site of SiO₂, with no lattice to hold it. The etchant is met in etchants and developers with acetic acid. Clusters and etchants are crossed systematically, so this needn't be a workable etch, and one step's rate isn't a film's etch rate.", "cluster_smiles": "O[Si:1](O)(F)[O:2][SiH3]", "etchant_smiles": "[OH2:3].CC(O)=O", "numbered_atoms": "1 is the centre, 2 leaves it, and 3 or an atom like it attacks. Protons on N, O, S and halogens are free to move, so the names are of the starting forms.", "total_charge": 0, "method": {"search": "A learned potential (OrbMol-v2), with a correction for the solvent that we fitted to DFT, searched at random for the complexes, intermediates and saddles, with protons passing directly or by way of the other molecules. It kept only paths on which the named etchant breaks the named bond, though a water may bind the centre too, and which leave the cluster's other bonds whole. So an attack by another of the molecules, on another bond or on a capping group may be faster. Most of that search ran on a quicker network that we taught to copy the potential, which then refined the lowest. All structures are closed shells, so no path by way of radicals, or of the solid's own electrons and holes, was searched.", "structures_and_vibrations": "B3LYP-D4 in PySCF, in a C-PCM continuum of water with SMD's radii (but at least 2 Å for metals), then converged the lowest candidates, followed each saddle downhill to both its ends by relaxations in short steps, and gave the vibrations, by differences of its forces. Its basis is def2-SVP on H to F, and def2-TZVP on heavier atoms without the main groups' f functions, with diffuse functions on N, chalcogens and halogens. Every structure, vibration and energy here is from DFT or beyond. ", "energies": "Final energies are single points by PySCF, in the def2-TZVPD basis with density fitting, in SMD's continuum of water at 25 °C, with SMD18's radii for Br and I and at least 2 Å for each metal. Elements past Kr have def2's scalar-relativistic core potentials, and there is no other relativity, no spin–orbit coupling and no counterpoise correction. The second continuum is C-PCM, with 1.2 times the van der Waals radii (1.32 Å for H, and at least 2.4 Å for metals) and no surface tensions. The values in a vacuum are on the same structures. There most ions with two or more negative charges don't bind their last electrons, which only the basis holds in. CCSD(T) is a composite estimate of its basis limit in a vacuum, with ωB97M-V's solvation energy added: Hartree–Fock in quadruple zeta, MP2's correlation extrapolated from triple and quadruple zeta (both by PySCF), and Psi4's DLPNO-CCSD(T) less its local MP2 in triple zeta, with its normal cut-offs, but for a tight one on pairs and looser ones on triples. The bases are jun-cc-pV(n+d)Z for H, B to F and Al to Cl, cc-pwCVnZ for the d block, and aug-cc-pwCVnZ less its highest diffuse shell for the heavier p block, with core potentials from Cu on. The d block's outer cores and the heavier p block's d shells are correlated, and other cores are frozen. On 14 small reactions of ours, the local approximation was 0.014 eV (0.6% of their mean size) from canonical CCSD(T) on average, and at most 0.04 eV (3%), and bound every complex a little too weakly.", "charges_and_bond_orders": "Charges, Wiberg's bond orders (both in intrinsic atomic orbitals) and frontier levels are ωB97M-V's in SMD. Atoms are numbered by their lines in that point's own structure, and angles are in degrees.", "free_energies": "A free energy adds to each method's energy the zero-point and thermal terms of a rigid rotor and harmonic oscillator, with Grimme's free-rotor entropy for soft modes, at 1 mol/L. Each state is the lowest arrangement that was found for it, with no symmetry number or entropy of conformers, so values are for one bond. Changes of conformer and of hydrogen bonds, the moves of protons away from an intermediate's centre or within the reactants' and products' complexes, and a metal's uptake of water are all taken to be fast.", "barriers_and_rates": "The barrier is the largest rise in free energy along the path, from the separate reactants, their complex, or any intermediate that is reached before that rise's top. B3LYP-D4, with estimated thermal terms, judges which minima off the path are so reached. But where such a minimum seemed deep enough to raise the barrier, and its way in lay within about 30 kJ/mol of that top, ωB97M-V at 25 °C settles it for all methods. Every method's barrier is along the path that is lowest by ωB97M-V, which needn't be its own lowest. Rates are Eyring's, with no tunnelling or recrossing. The continuum is that of pure water at 25 °C at every temperature, which is a rough stand-in for a hot or concentrated bath, and its own entropy is counted in the energy. Bringing molecules together costs a gas's entropy here, so a barrier from the separate reactants probably grows too fast with temperature, by roughly 15 kJ/mol in 100 K, and these rates give no reliable activation energy."}, "known_errors": "These calculations missed their check against measurements, in every method. On 31 measured rates of molecules in water, ωB97M-V's barriers are 13 kJ/mol (17%) off on average, which is over a hundredfold in rate. It orders 49 of 53 clearly different pairs of molecules' rates rightly, but its differences are about as far off as the measured ones are large. Against 19 etch rates of Si, Ge and their compounds, each taken as one site's barrier, it's 27 kJ/mol (30%) off, and orders only 16 of 21 clear pairs rightly, so it doesn't predict selectivities. Its 22 activation energies are 30 kJ/mol (51%) too low on average. No molecule tested an oxidation, fluoride's attack on Si, or any bond of Si or Ge but Si–O, and nothing tested HfO₂, ZrO₂, a low-k film or any III–V compound but AlN. For Si–O bonds, ωB97M-V's barriers are 13 kJ/mol (19%) too high on average for four methylsiloxanes with H₃O⁺ and OH⁻, but 30 (30%) too low against six etch rates of silica. Water's own path also runs in such a bath, so a barrier above water's doesn't mean that this etchant slows the step. In our own tests, three new searches in place of the one, with an earlier and less thorough way of following them up, moved 102 barriers by 4 kJ/mol (6%) on average, 13 of them by over 10, and by at most 26. Converging and vibrating the structures again in a triple-zeta basis on every atom moved 21 smaller cases' barriers by 1.2 kJ/mol (1.4%) on average, and by at most 4. The forces leave out the grid's response. Adding it, on a finer grid, moved 34 structures' free energies by 0.3 kJ/mol on average (0.4% of a typical barrier), and by at most 3.", "separate_reactants": {"about": "The zero of every level is the cluster alone at 1 mol/L, and the etchant together with its waters at 1 mol/L, each in the continuum. The etchant's waters are arranged as in a further search, for forms with fewer hydrogen bonds, whose softer vibrations lower the free energy. ", "cluster": {"centre": "Si2", "centre's_charge": 2.03, "centre's_neighbours": [{"atoms": "Si2–O5", "group": "O(Si), which leaves", "length_ang": 1.601, "bond_order": 0.75, "charge": -1.02, "hydrogen_bonds_accepted": 0}, {"atoms": "Si2–O1", "group": "OH", "length_ang": 1.622, "bond_order": 0.77, "charge": -0.91, "hydrogen_bonds_accepted": 0, "angle_from_the_leaving_atom": 113}, {"atoms": "Si2–O3", "group": "OH", "length_ang": 1.62, "bond_order": 0.77, "charge": -0.91, "hydrogen_bonds_accepted": 0, "angle_from_the_leaving_atom": 109}, {"atoms": "Si2–F4", "group": "F", "length_ang": 1.611, "bond_order": 0.62, "charge": -0.59, "hydrogen_bonds_accepted": 0, "angle_from_the_leaving_atom": 107}], "highest_filled_eV": -11.373, "lowest_empty_eV": 0.613, "imaginary_modes_counted_as_real_per_cm": ["38i"]}, "etchant_with_its_waters": {"molecules": "C₂H₄O₂ + 4 H₂O", "highest_filled_eV": -10.804, "imaginary_modes_counted_as_real_per_cm": ["11i"]}}, "mechanism": "associative: the centre takes a new group, and the bond breaks afterwards", "lowest_path_found": [{"point": "the reactants' complex", "molecules": "Si₂H₅O₃F + C₂H₄O₂ + 4 H₂O", "free_energy_at_25_C_kJ_per_mol": {"ωB97M-V": 16.2, "PBE0-D3(BJ)": 10.8, "r²SCAN-D4": 7.5, "LC-ωPBE-D3(BJ)": 17.2, "ωB97M-V in C-PCM": 17.5}, "energy_without_thermal_terms_by_ωB97M-V_kJ_per_mol": -59.1, "centre": "Si2", "centre's_charge": 2.0, "centre's_neighbours": [{"atoms": "Si2–O5", "group": "O(Si), which leaves", "length_ang": 1.614, "bond_order": 0.73, "charge": -1.02, "hydrogen_bonds_accepted": 0}, {"atoms": "Si2–O1", "group": "OH", "length_ang": 1.622, "bond_order": 0.76, "charge": -0.91, "hydrogen_bonds_accepted": 1, "angle_from_the_leaving_atom": 109}, {"atoms": "Si2–O3", "group": "OH", "length_ang": 1.609, "bond_order": 0.82, "charge": -0.94, "hydrogen_bonds_accepted": 0, "angle_from_the_leaving_atom": 114}, {"atoms": "Si2–F4", "group": "F", "length_ang": 1.614, "bond_order": 0.61, "charge": -0.59, "hydrogen_bonds_accepted": 0, "angle_from_the_leaving_atom": 107}]}, {"point": "saddle 1", "what": "Between the two ends of its descents, Si2–O12 forms.", "unstable_mode_per_cm": "138i", "that_mode_mostly_changes": ["Si2–O12"], "free_energy_at_25_C_kJ_per_mol": {"ωB97M-V": 42.3, "PBE0-D3(BJ)": 47.2, "r²SCAN-D4": 40.0, "LC-ωPBE-D3(BJ)": 48.6, "ωB97M-V in C-PCM": 46.7}, "energy_without_thermal_terms_by_ωB97M-V_kJ_per_mol": -33.8, "centre": "Si2", "centre's_charge": 1.95, "centre's_neighbours": [{"atoms": "Si2–O5", "group": "O(Si), which leaves", "length_ang": 1.652, "bond_order": 0.67, "charge": -1.01, "hydrogen_bonds_accepted": 1}, {"atoms": "Si2–O1", "group": "OH", "length_ang": 1.625, "bond_order": 0.79, "charge": -0.93, "hydrogen_bonds_accepted": 0, "angle_from_the_leaving_atom": 116}, {"atoms": "Si2–O3", "group": "OH", "length_ang": 1.639, "bond_order": 0.76, "charge": -0.9, "hydrogen_bonds_accepted": 0, "angle_from_the_leaving_atom": 117}, {"atoms": "Si2–F4", "group": "F", "length_ang": 1.651, "bond_order": 0.55, "charge": -0.62, "hydrogen_bonds_accepted": 0, "angle_from_the_leaving_atom": 98}, {"atoms": "Si2–O12", "group": "OH₂", "length_ang": 2.292, "bond_order": 0.21, "charge": -0.75, "hydrogen_bonds_accepted": 0, "angle_from_the_leaving_atom": 83}]}, {"point": "intermediate 1", "what": "an adduct", "molecules": "Si₂H₇O₄F + C₂H₄O₂ + 3 H₂O", "free_energy_at_25_C_kJ_per_mol": {"ωB97M-V": 39.2, "PBE0-D3(BJ)": 38.5, "r²SCAN-D4": 31.8, "LC-ωPBE-D3(BJ)": 41.2, "ωB97M-V in C-PCM": 38.0}, "energy_without_thermal_terms_by_ωB97M-V_kJ_per_mol": -46.2, "centre": "Si2", "centre's_charge": 1.93, "centre's_neighbours": [{"atoms": "Si2–O5", "group": "O(Si), which leaves", "length_ang": 1.651, "bond_order": 0.69, "charge": -1.02, "hydrogen_bonds_accepted": 0}, {"atoms": "Si2–O1", "group": "OH", "length_ang": 1.671, "bond_order": 0.69, "charge": -0.88, "hydrogen_bonds_accepted": 1, "angle_from_the_leaving_atom": 118}, {"atoms": "Si2–O3", "group": "OH", "length_ang": 1.671, "bond_order": 0.7, "charge": -0.88, "hydrogen_bonds_accepted": 1, "angle_from_the_leaving_atom": 121}, {"atoms": "Si2–F4", "group": "F", "length_ang": 1.71, "bond_order": 0.51, "charge": -0.64, "hydrogen_bonds_accepted": 0, "angle_from_the_leaving_atom": 93}, {"atoms": "Si2–O12", "group": "OH₂", "length_ang": 1.863, "bond_order": 0.41, "charge": -0.71, "hydrogen_bonds_accepted": 0, "angle_from_the_leaving_atom": 87}]}, {"point": "saddle 2", "what": "Between the two ends of its descents, H25 moves from O10 to O14 and H26 moves from O12 to O11.", "unstable_mode_per_cm": "688i", "that_mode_mostly_changes": ["O12–H26", "O11–H26"], "free_energy_at_25_C_kJ_per_mol": {"ωB97M-V": 58.3, "PBE0-D3(BJ)": 49.9, "r²SCAN-D4": 39.9, "LC-ωPBE-D3(BJ)": 55.3, "ωB97M-V in C-PCM": 61.7}, "energy_without_thermal_terms_by_ωB97M-V_kJ_per_mol": -18.1, "centre": "Si2", "centre's_charge": 1.92, "centre's_neighbours": [{"atoms": "Si2–O5", "group": "O(Si), which leaves", "length_ang": 1.658, "bond_order": 0.68, "charge": -1.02, "hydrogen_bonds_accepted": 0}, {"atoms": "Si2–O1", "group": "OH", "length_ang": 1.692, "bond_order": 0.65, "charge": -0.85, "hydrogen_bonds_accepted": 1, "angle_from_the_leaving_atom": 119}, {"atoms": "Si2–O3", "group": "OH", "length_ang": 1.681, "bond_order": 0.69, "charge": -0.88, "hydrogen_bonds_accepted": 1, "angle_from_the_leaving_atom": 122}, {"atoms": "Si2–F4", "group": "F", "length_ang": 1.734, "bond_order": 0.48, "charge": -0.64, "hydrogen_bonds_accepted": 0, "angle_from_the_leaving_atom": 91}, {"atoms": "Si2–O12", "group": "OH", "length_ang": 1.78, "bond_order": 0.5, "charge": -0.8, "hydrogen_bonds_accepted": 1, "angle_from_the_leaving_atom": 89}], "other_changing_bonds": [{"atoms": "O10–H25", "length_ang": 1.463, "bond_order": 0.22}, {"atoms": "O11–H26", "length_ang": 1.193, "bond_order": 0.44}, {"atoms": "O12–H26", "length_ang": 1.221, "bond_order": 0.4}, {"atoms": "O14–H25", "length_ang": 1.048, "bond_order": 0.6}]}, {"point": "intermediate 2", "what": "an adduct", "molecules": "Si₂H₆O₄F⁻ + C₂H₄O₂ + H₃O⁺ + 2 H₂O", "free_energy_at_25_C_kJ_per_mol": {"ωB97M-V": 57.1, "PBE0-D3(BJ)": 51.7, "r²SCAN-D4": 43.3, "LC-ωPBE-D3(BJ)": 55.0, "ωB97M-V in C-PCM": 63.0}, "energy_without_thermal_terms_by_ωB97M-V_kJ_per_mol": -28.0, "centre": "Si2", "centre's_charge": 1.91, "centre's_neighbours": [{"atoms": "Si2–O5", "group": "O(Si), which leaves", "length_ang": 1.663, "bond_order": 0.67, "charge": -1.02, "hydrogen_bonds_accepted": 0}, {"atoms": "Si2–O1", "group": "OH", "length_ang": 1.697, "bond_order": 0.64, "charge": -0.85, "hydrogen_bonds_accepted": 1, "angle_from_the_leaving_atom": 119}, {"atoms": "Si2–O3", "group": "OH", "length_ang": 1.686, "bond_order": 0.68, "charge": -0.88, "hydrogen_bonds_accepted": 1, "angle_from_the_leaving_atom": 122}, {"atoms": "Si2–F4", "group": "F", "length_ang": 1.746, "bond_order": 0.47, "charge": -0.65, "hydrogen_bonds_accepted": 0, "angle_from_the_leaving_atom": 91}, {"atoms": "Si2–O12", "group": "OH", "length_ang": 1.751, "bond_order": 0.55, "charge": -0.86, "hydrogen_bonds_accepted": 1, "angle_from_the_leaving_atom": 90}]}, {"point": "saddle 3", "what": "Between the two ends of its descents, H27 moves from O12 to O5.", "unstable_mode_per_cm": "423i", "that_mode_mostly_changes": ["O12–H27", "O5–H27"], "free_energy_at_25_C_kJ_per_mol": {"ωB97M-V": 56.5, "PBE0-D3(BJ)": 53.3, "r²SCAN-D4": 44.5, "LC-ωPBE-D3(BJ)": 55.8, "ωB97M-V in C-PCM": 60.2}, "energy_without_thermal_terms_by_ωB97M-V_kJ_per_mol": -20.3, "note": "By ωB97M-V, with the thermal terms, it lies under a neighbouring minimum, and so is no barrier from that side.", "centre": "Si2", "centre's_charge": 1.92, "centre's_neighbours": [{"atoms": "Si2–O5", "group": "OH(Si), which leaves", "length_ang": 1.856, "bond_order": 0.42, "charge": -0.9, "hydrogen_bonds_accepted": 0}, {"atoms": "Si2–O1", "group": "OH", "length_ang": 1.664, "bond_order": 0.71, "charge": -0.9, "hydrogen_bonds_accepted": 0, "angle_from_the_leaving_atom": 86}, {"atoms": "Si2–O3", "group": "OH", "length_ang": 1.67, "bond_order": 0.68, "charge": -0.88, "hydrogen_bonds_accepted": 1, "angle_from_the_leaving_atom": 90}, {"atoms": "Si2–F4", "group": "F", "length_ang": 1.704, "bond_order": 0.51, "charge": -0.65, "hydrogen_bonds_accepted": 0, "angle_from_the_leaving_atom": 179}, {"atoms": "Si2–O13", "group": "OH", "length_ang": 1.679, "bond_order": 0.68, "charge": -0.88, "hydrogen_bonds_accepted": 1, "angle_from_the_leaving_atom": 88}], "other_changing_bonds": [{"atoms": "O5–H27", "length_ang": 1.166, "bond_order": 0.45}, {"atoms": "O12–H27", "length_ang": 1.255, "bond_order": 0.38}], "other_imaginary_modes_counted_as_real_per_cm": ["5i"]}, {"point": "intermediate 3", "what": "an adduct", "molecules": "Si₂H₇O₄F + C₂H₄O₂ + 3 H₂O", "free_energy_at_25_C_kJ_per_mol": {"ωB97M-V": 58.1, "PBE0-D3(BJ)": 56.9, "r²SCAN-D4": 49.7, "LC-ωPBE-D3(BJ)": 59.5, "ωB97M-V in C-PCM": 57.4}, "energy_without_thermal_terms_by_ωB97M-V_kJ_per_mol": -22.1, "centre": "Si2", "centre's_charge": 1.92, "centre's_neighbours": [{"atoms": "Si2–O5", "group": "OH(Si), which leaves", "length_ang": 1.888, "bond_order": 0.39, "charge": -0.87, "hydrogen_bonds_accepted": 0}, {"atoms": "Si2–O1", "group": "OH", "length_ang": 1.661, "bond_order": 0.71, "charge": -0.9, "hydrogen_bonds_accepted": 0, "angle_from_the_leaving_atom": 84}, {"atoms": "Si2–O3", "group": "OH", "length_ang": 1.665, "bond_order": 0.69, "charge": -0.87, "hydrogen_bonds_accepted": 1, "angle_from_the_leaving_atom": 91}, {"atoms": "Si2–F4", "group": "F", "length_ang": 1.694, "bond_order": 0.52, "charge": -0.64, "hydrogen_bonds_accepted": 0, "angle_from_the_leaving_atom": 178}, {"atoms": "Si2–O13", "group": "OH", "length_ang": 1.675, "bond_order": 0.69, "charge": -0.89, "hydrogen_bonds_accepted": 1, "angle_from_the_leaving_atom": 87}]}, {"point": "saddle 4", "what": "Between the two ends of its descents, Si2–O5 breaks.", "unstable_mode_per_cm": "131i", "that_mode_mostly_changes": ["Si2–O5"], "free_energy_at_25_C_kJ_per_mol": {"ωB97M-V": 59.2, "PBE0-D3(BJ)": 61.9, "r²SCAN-D4": 54.9, "LC-ωPBE-D3(BJ)": 64.3, "ωB97M-V in C-PCM": 58.4}, "energy_without_thermal_terms_by_ωB97M-V_kJ_per_mol": -22.5, "centre": "Si2", "centre's_charge": 1.95, "centre's_neighbours": [{"atoms": "Si2–O5", "group": "OH(Si), which leaves", "length_ang": 2.204, "bond_order": 0.23, "charge": -0.86, "hydrogen_bonds_accepted": 0}, {"atoms": "Si2–O1", "group": "OH", "length_ang": 1.645, "bond_order": 0.73, "charge": -0.9, "hydrogen_bonds_accepted": 0, "angle_from_the_leaving_atom": 79}, {"atoms": "Si2–O3", "group": "OH", "length_ang": 1.651, "bond_order": 0.72, "charge": -0.89, "hydrogen_bonds_accepted": 1, "angle_from_the_leaving_atom": 83}, {"atoms": "Si2–F4", "group": "F", "length_ang": 1.648, "bond_order": 0.56, "charge": -0.62, "hydrogen_bonds_accepted": 0, "angle_from_the_leaving_atom": 178}, {"atoms": "Si2–O13", "group": "OH", "length_ang": 1.639, "bond_order": 0.73, "charge": -0.88, "hydrogen_bonds_accepted": 1, "angle_from_the_leaving_atom": 86}]}, {"point": "the products' complex", "molecules": "SiH₃O₃F + C₂H₄O₂ + SiH₄O + 3 H₂O", "free_energy_at_25_C_kJ_per_mol": {"ωB97M-V": 28.7, "PBE0-D3(BJ)": 21.6, "r²SCAN-D4": 17.9, "LC-ωPBE-D3(BJ)": 31.7, "ωB97M-V in C-PCM": 31.5}, "energy_without_thermal_terms_by_ωB97M-V_kJ_per_mol": -47.5, "centre": "Si2", "centre's_charge": 2.0, "centre's_neighbours": [{"atoms": "Si2–O5", "group": "OH(Si), which leaves", "length_ang": 3.647, "bond_order": 0, "charge": -0.88, "hydrogen_bonds_accepted": 2}, {"atoms": "Si2–O1", "group": "OH", "length_ang": 1.617, "bond_order": 0.79, "charge": -0.93, "hydrogen_bonds_accepted": 0}, {"atoms": "Si2–O3", "group": "OH", "length_ang": 1.632, "bond_order": 0.74, "charge": -0.91, "hydrogen_bonds_accepted": 1}, {"atoms": "Si2–F4", "group": "F", "length_ang": 1.607, "bond_order": 0.62, "charge": -0.59, "hydrogen_bonds_accepted": 0}, {"atoms": "Si2–O13", "group": "OH", "length_ang": 1.623, "bond_order": 0.78, "charge": -0.93, "hydrogen_bonds_accepted": 0}], "imaginary_modes_counted_as_real_per_cm": ["27i"]}], "barrier": {"at_25_C_kJ_per_mol": {"ωB97M-V": 59.2, "PBE0-D3(BJ)": 61.9, "r²SCAN-D4": 54.9, "LC-ωPBE-D3(BJ)": 64.3, "ωB97M-V in C-PCM": 63.0}, "range_over_the_methods_kJ_per_mol": 9.4, "that_range_as_percent_of_ωB97M-V's_barrier": 16, "by_ωB97M-V_it_runs": "from the separate reactants to saddle 4", "its_parts_by_ωB97M-V_kJ_per_mol": {"energy_in_a_vacuum": -38.0, "the_continuum": 15.6, "zero_point_energy": 16.5, "thermal_enthalpy": -7.4, "minus_T_times_entropy": 72.5}, "the_same_rise_by_the_structures'_B3LYP-D4_kJ_per_mol": 61.5}, "rates": [{"celsius": 25, "barrier_by_ωB97M-V_kJ_per_mol": 59.2, "log10_of_the_rate_per_second_with_1_mol_per_L_of_etchant": {"ωB97M-V": 2.4, "PBE0-D3(BJ)": 1.9, "r²SCAN-D4": 3.2, "LC-ωPBE-D3(BJ)": 1.5, "ωB97M-V in C-PCM": 1.7}, "log10_of_the_dilute_rate_constant_from_the_separate_reactants_by_ωB97M-V_L_per_mol_s": 2.4}, {"celsius": 80, "barrier_by_ωB97M-V_kJ_per_mol": 72.1, "log10_of_the_rate_per_second_with_1_mol_per_L_of_etchant": {"ωB97M-V": 2.2, "PBE0-D3(BJ)": 1.8, "r²SCAN-D4": 2.8, "LC-ωPBE-D3(BJ)": 1.5, "ωB97M-V in C-PCM": 1.6}}], "net_reaction": {"about": "That bond's reaction with the neutral reagent, between separate molecules in the continuum with no explicit water, each at 1 mol/L but for water, which is pure. Against eight measured equilibria, ωB97M-V's net reactions are 28 kJ/mol (109%) too favourable for the four in which HF replaces a borate's OH, and 6 (47%) off on average for the rest.", "smiles": "O + O[Si](O)(F)O[SiH3] >> O[SiH3] + O[Si](O)(O)F", "free_energy_at_25_C_kJ_per_mol": {"ωB97M-V": 3.5, "PBE0-D3(BJ)": 3.8, "r²SCAN-D4": 2.5, "LC-ωPBE-D3(BJ)": 5.3, "CCSD(T)": 6.0, "ωB97M-V in C-PCM": 4.3}, "energy_without_thermal_terms_by_ωB97M-V_kJ_per_mol": 18.3}, "other_saddles_or_held_points": {"about": "These are the structures' own B3LYP-D4 energies, with no thermal terms, above the reactants' complex. None is on the paths above.", "list": [{"between": ["the reactants' complex", "intermediate 2"], "is_a_saddle": true, "energy_kJ_per_mol": 51.8, "changing_bonds_ang": ["Si–O 1.90", "O–H 1.23", "O–H 1.20"]}, {"between": ["the products' complex", "intermediate 2"], "is_a_saddle": true, "energy_kJ_per_mol": 62.7, "changing_bonds_ang": ["Si–O 2.27", "O–H 1.03", "O–H 1.51"]}, {"between": ["intermediate 3", "intermediate 1"], "is_a_saddle": true, "energy_kJ_per_mol": 79.8, "changing_bonds_ang": ["O–H 1.18", "O–H 1.08", "O–H 1.24", "O–H 1.41"]}]}, "starts_in_the_search": 9320, "series": ["Si–OSiH₃, with OH or F on the centre, in which what changes is the number of F groups on the centre", "Si(OH)₂F–OSiH₃ with each etchant"], "structures_ang": {"the separate cluster": ["O -0.941 -0.602 2.108", "Si -0.196 0.343 1.020", "O 1.367 0.497 1.417", "F -0.907 1.789 1.046", "O -0.298 -0.211 -0.478", "Si 0.208 -0.415 -2.037", "H -1.900 -0.738 2.070", "H 1.624 0.772 2.311", "H -0.472 0.583 -2.893", "H -0.159 -1.785 -2.459", "H 1.676 -0.231 -2.105"], "the reactants' complex": ["O 1.939 -0.188 0.822", "Si 1.624 -1.499 -0.080", "O 1.807 -1.289 -1.665", "F 2.708 -2.631 0.303", "O 0.178 -2.086 0.329", "Si -0.797 -2.894 1.387", "O 0.317 0.393 -3.046", "C -2.859 -0.302 -1.180", "C -1.880 0.427 -0.313", "O -2.031 0.230 0.976", "O -0.977 1.135 -0.772", "O 0.022 0.979 2.399", "O 0.463 3.134 0.486", "O 2.888 2.046 -0.139", "H 2.374 0.624 0.411", "H 1.253 -0.639 -2.190", "H -0.859 -2.170 2.676", "H -0.246 -4.252 1.611", "H -2.144 -2.993 0.785", "H -0.238 0.770 -2.323", "H 0.830 1.139 -3.391", "H -2.964 0.202 -2.148", "H -2.458 -1.316 -1.352", "H -3.831 -0.404 -0.680", "H 0.421 2.842 1.414", "H -0.015 0.583 3.283", "H 3.004 2.036 -1.102", "H -1.254 0.601 1.521", "H -0.082 2.453 0.029", "H 2.049 2.553 0.019", "H 0.757 0.516 1.928"], "saddle 1": ["O -2.434 1.402 0.955", "Si -1.036 2.202 0.744", "O -0.886 3.419 -0.344", "F -1.170 3.193 2.057", "O 0.342 1.407 1.191", "Si 0.926 0.918 2.670", "O -3.047 -1.071 0.004", "C 0.377 -3.877 0.165", "C 0.569 -2.428 -0.168", "O 1.821 -2.068 -0.329", "O -0.369 -1.632 -0.276", "O -0.855 0.902 -1.135", "O 1.136 1.544 -2.972", "O 2.258 0.458 -0.667", "H -2.629 0.536 0.517", "H -0.903 3.205 -1.286", "H 1.924 -0.141 2.404", "H 1.571 2.055 3.367", "H -0.180 0.384 3.498", "H -2.163 -1.496 -0.040", "H -3.523 -1.542 0.705", "H 0.868 -4.498 -0.599", "H 0.868 -4.091 1.128", "H -0.690 -4.121 0.226", "H 1.933 -1.064 -0.506", "H -0.582 -0.007 -0.866", "H -0.188 1.173 -1.804", "H 1.348 2.469 -3.171", "H 1.098 1.097 -3.833", "H 1.602 0.884 -0.076", "H 2.015 0.788 -1.559"], "intermediate 1": ["O 0.636 1.549 0.761", "Si -0.945 1.540 0.221", "O -1.335 2.301 -1.215", "F -1.353 2.921 1.145", "O -2.036 0.576 1.000", "Si -3.043 0.723 2.296", "O 1.357 0.215 -2.670", "C 0.658 -4.192 1.512", "C 0.814 -2.841 0.879", "O 2.059 -2.449 0.753", "O -0.153 -2.163 0.518", "O -0.527 0.052 -0.818", "O 0.530 2.704 -3.251", "O 2.581 -0.117 -0.177", "H 0.851 2.260 1.383", "H -1.686 3.195 -1.087", "H -3.674 -0.600 2.508", "H -2.289 1.105 3.515", "H -4.099 1.732 2.038", "H 1.257 -0.388 -3.423", "H 1.177 1.130 -3.012", "H 1.046 -4.152 2.542", "H -0.395 -4.496 1.524", "H 1.262 -4.930 0.963", "H 2.177 -1.508 0.349", "H -0.315 -0.783 -0.301", "H 0.159 0.122 -1.549", "H 1.129 3.415 -2.976", "H -0.138 2.635 -2.529", "H 1.941 0.515 0.233", "H 2.353 -0.071 -1.130"], "saddle 2": ["O 0.702 1.543 0.719", "Si -0.914 1.421 0.231", "O -1.393 2.170 -1.196", "F -1.280 2.862 1.124", "O -1.967 0.532 1.153", "Si -2.884 0.816 2.489", "O 1.530 0.157 -2.587", "C 0.560 -4.168 1.320", "C 0.707 -2.781 0.752", "O 1.848 -2.271 0.642", "O -0.382 -2.207 0.386", "O -0.528 -0.055 -0.686", "O 0.465 2.523 -3.232", "O 2.517 0.001 -0.189", "H 0.916 2.308 1.273", "H -1.726 3.069 -1.055", "H -3.527 -0.470 2.853", "H -2.052 1.275 3.628", "H -3.942 1.820 2.219", "H 1.695 -0.420 -3.348", "H 1.256 1.048 -2.938", "H -0.295 -4.208 2.011", "H 0.344 -4.859 0.488", "H 1.479 -4.490 1.824", "H 2.202 -0.943 0.138", "H -0.375 -1.129 -0.126", "H 0.104 0.005 -1.434", "H 1.001 3.297 -2.999", "H -0.214 2.455 -2.519", "H 1.852 0.660 0.231", "H 2.299 0.039 -1.175"], "intermediate 2": ["O 0.626 1.575 0.867", "Si -0.997 1.399 0.402", "O -1.549 2.235 -0.953", "F -1.394 2.776 1.399", "O -2.003 0.431 1.306", "Si -2.936 0.661 2.641", "O 2.217 0.676 -2.697", "C 0.798 -4.277 0.966", "C 0.835 -2.854 0.491", "O 1.902 -2.256 0.292", "O -0.341 -2.316 0.311", "O -0.583 0.018 -0.592", "O 0.071 2.240 -3.170", "O 2.476 0.205 -0.201", "H 0.823 2.325 1.448", "H -1.857 3.133 -0.757", "H -4.015 1.649 2.393", "H -3.556 -0.648 2.962", "H -2.128 1.101 3.805", "H 2.068 -0.139 -3.202", "H 1.423 1.251 -2.877", "H 0.249 -4.326 1.920", "H 0.244 -4.890 0.238", "H 1.813 -4.672 1.096", "H 2.198 -0.761 -0.032", "H -0.343 -1.335 -0.049", "H 0.005 0.193 -1.340", "H 0.340 3.158 -3.328", "H -0.534 2.279 -2.389", "H 2.380 0.380 -1.215", "H 1.767 0.789 0.264"], "saddle 3": ["O 1.367 1.125 -3.026", "Si 0.842 0.026 -1.893", "O -0.779 -0.082 -1.505", "F 0.684 -1.228 -3.035", "O 1.053 1.392 -0.654", "Si 1.625 2.947 -0.907", "O -2.263 1.679 -0.080", "C -2.665 -2.866 1.939", "C -2.058 -1.732 1.170", "O -1.707 -2.047 -0.058", "O -1.905 -0.601 1.643", "O 0.473 0.780 1.613", "O 1.932 -0.873 -0.985", "O 2.409 -1.018 1.698", "H 1.424 0.792 -3.933", "H -1.197 0.684 -1.038", "H 3.012 2.929 -1.416", "H 1.600 3.577 0.435", "H 0.738 3.701 -1.817", "H -2.285 1.009 0.631", "H -1.814 2.443 0.314", "H -2.897 -2.558 2.964", "H -3.584 -3.197 1.428", "H -1.969 -3.719 1.944", "H -1.327 -1.265 -0.582", "H 1.185 0.110 1.830", "H 0.749 1.112 0.435", "H -0.380 0.283 1.605", "H 2.095 -1.752 -1.358", "H 3.283 -0.664 1.925", "H 2.358 -0.987 0.711"], "intermediate 3": ["O 0.922 1.032 -3.203", "Si 0.722 0.140 -1.816", "O -0.764 0.013 -1.078", "F 0.467 -1.309 -2.655", "O 1.042 1.783 -0.942", "Si 1.468 3.250 -1.661", "O -1.864 1.303 1.065", "C -2.106 -3.690 1.765", "C -1.907 -2.312 1.204", "O -1.315 -2.304 0.025", "O -2.258 -1.288 1.789", "O 0.747 1.803 1.509", "O 2.038 -0.469 -0.978", "O 1.823 -0.657 1.795", "H 0.862 0.538 -4.034", "H -1.086 0.706 -0.459", "H 2.734 3.117 -2.408", "H 1.659 4.166 -0.512", "H 0.378 3.755 -2.519", "H -2.663 1.840 1.168", "H -2.096 0.384 1.349", "H -2.645 -3.644 2.718", "H -2.662 -4.306 1.042", "H -1.123 -4.164 1.913", "H -1.161 -1.376 -0.346", "H 1.130 0.932 1.791", "H 0.946 1.795 0.137", "H -0.234 1.688 1.545", "H 2.258 -1.378 -1.234", "H 2.701 -0.699 2.203", "H 1.987 -0.651 0.824"], "saddle 4": ["O 0.639 1.481 -2.968", "Si -0.066 0.405 -1.943", "O -1.712 0.384 -1.819", "F 0.051 -0.960 -2.858", "O -0.254 2.261 -0.770", "Si 0.650 3.652 -1.007", "O -2.308 -0.650 0.837", "C 0.784 -4.563 1.331", "C 0.467 -3.140 0.973", "O 1.125 -2.702 -0.086", "O -0.327 -2.442 1.600", "O -1.293 1.723 1.578", "O 0.801 -0.171 -0.677", "O 1.379 1.060 1.619", "H 1.006 1.111 -3.785", "H -2.125 1.217 -1.546", "H 0.418 4.510 0.179", "H 0.188 4.347 -2.227", "H 2.088 3.324 -1.110", "H -1.575 -1.268 1.053", "H -2.219 -0.486 -0.122", "H 0.221 -4.871 2.219", "H 0.534 -5.216 0.480", "H 1.865 -4.663 1.514", "H 0.931 -1.732 -0.290", "H -1.928 2.312 2.012", "H -0.696 2.138 0.126", "H -1.761 0.860 1.400", "H 1.009 0.360 0.142", "H 1.637 0.387 2.267", "H 0.472 1.334 1.877"], "the products' complex": ["O 2.069 1.112 1.262", "Si 1.762 -0.469 1.411", "O 0.246 -0.804 1.916", "F 2.765 -0.971 2.562", "O 0.878 2.202 -0.909", "Si 1.658 2.892 -2.206", "O -1.620 0.989 1.538", "C -1.829 -4.149 -0.928", "C -0.965 -3.070 -0.354", "O -0.175 -2.400 -1.027", "O -1.130 -2.878 0.940", "O -0.585 3.450 1.140", "O 2.094 -1.332 0.077", "O -1.019 0.414 -1.129", "H 1.690 1.574 0.471", "H -0.461 -0.089 1.861", "H 2.632 3.850 -1.639", "H 2.362 1.858 -3.003", "H 0.689 3.602 -3.078", "H -1.302 1.930 1.512", "H -2.430 0.977 2.070", "H -1.741 -5.062 -0.321", "H -1.553 -4.349 -1.970", "H -2.880 -3.821 -0.879", "H -0.689 -0.504 -1.165", "H 0.023 3.742 1.837", "H -0.004 3.150 0.406", "H -0.572 -2.117 1.286", "H 1.318 -1.739 -0.380", "H 0.167 1.500 -1.072", "H -1.397 0.512 -0.227"]}, "run_times": ["search by a learned potential (OrbMol-v2) plus a model of solvation (31 atoms): 813 s on 32 vCPUs (AMD EPYC).", "convergence of saddles, with the descents to their ends, by B3LYP-D4 in C-PCM water, in PySCF, 7 runs (31 atoms): 592 to 939 s each on 16 vCPUs (AMD EPYC, Intel Xeon).", "relaxation of the lowest candidates by B3LYP-D4 in C-PCM water, in PySCF, 5 runs (31 atoms): 543 to 728 s each on 16 vCPUs (AMD EPYC, Intel Xeon).", "vibrations by B3LYP-D4 in C-PCM water, in PySCF, 9 runs (31 atoms): 587 to 1,104 s each on 32 vCPUs (AMD EPYC, Intel Xeon).", "def2-TZVPD single points in PySCF, in four functionals in SMD water, and in ωB97M-V also in C-PCM and a vacuum, 11 runs (31 atoms): 629 to 1,098 s each on 8 vCPUs (AMD EPYC, Intel Xeon).", "search by a learned potential (OrbMol-v2) plus a model of solvation, 2 runs (11 to 20 atoms): 97 to 767 s each on 16 vCPUs (AMD EPYC).", "relaxation of the lowest candidates by B3LYP-D4 in C-PCM water, in PySCF, 5 runs (3 to 20 atoms): 17 to 275 s each on 4 vCPUs (AMD EPYC, Intel Xeon).", "vibrations by B3LYP-D4 in C-PCM water, in PySCF, 4 runs (3 to 11 atoms): 7 to 245 s each on 4 vCPUs (AMD EPYC).", "vibrations by B3LYP-D4 in C-PCM water, in PySCF (20 atoms): 231 s on 16 vCPUs (AMD EPYC).", "search by a learned potential (OrbMol-v2) plus a model of solvation, 3 runs (3 to 8 atoms): 10 to 142 s each on 4 vCPUs (AMD EPYC).", "def2-TZVPD single points in PySCF, in four functionals in SMD water, and in ωB97M-V also in C-PCM and a vacuum, 5 runs (3 to 20 atoms): 18 to 510 s each on 4 vCPUs (AMD EPYC)."]}